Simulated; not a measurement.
{"formula": "BaNbRuAs2", "space_group": "I-4m2", "property": "electric field gradients and quadrupole couplings", "method": {"name": "r²SCAN", "program": "dft", "known_error": "In our tests on 74 crystals, 83 quadrupole couplings of various elements lay typically 10% from the measured ones, and within 25% four times in five, though small ones can be far off."}, "notes": ["The gradients are for atoms at rest. Vzz is the tensor's principal value of largest size. A coupling is the size of eQVzz/h, for the isotope's tabulated quadrupole moment Q (Stone, IAEA, INDC(NDS)-0833, 2021)."], "caution": "Some of these results are doubtful; see the notes after them.", "values": {"sites": {"Ba": {"Vzz_1e21_V_per_m2": -9.44, "asymmetry": 0.0, "isotope": "137Ba", "quadrupole_coupling_size_MHz": 53.9, "highest_NQR_line_MHz": 26.9}, "Nb": {"Vzz_1e21_V_per_m2": 7.93, "asymmetry": 0.0, "isotope": "93Nb", "quadrupole_coupling_size_MHz": 61.4, "highest_NQR_line_MHz": 10.2}, "Ru": {"Vzz_1e21_V_per_m2": 8.3, "asymmetry": 0.0, "isotope": "101Ru", "quadrupole_coupling_size_MHz": 92.4, "highest_NQR_line_MHz": 27.7}, "As": {"Vzz_1e21_V_per_m2": 9.14, "asymmetry": 0.32, "Vzz_axis": "at right angles to c", "isotope": "75As", "quadrupole_coupling_size_MHz": 68.7, "highest_NQR_line_MHz": 35.0}}}, "structure": {"cell": {"a": 4.007, "c": 14.042}, "sites": [["Ba", "2a", 0, 0, 0], ["Nb", "2c", 0, 0.5, 0.25], ["Ru", "2d", 0, 0.5, 0.75], ["As", "4e", 0, 0, 0.364]], "relaxed_in": "r²SCAN", "starting_structure": "a calculated one from the Alexandria database"}, "ground_state": {"method": "r²SCAN", "program": "dft", "energy_above_hull_meV_per_atom": 66, "magnetic_order": "none"}, "notes_on_the_results": {"notes": ["By Löwdin's projections, As's p orbital along the axis of Vzz holds 1.18 electrons, and the two across it 1.27 each on average. These counts move charge from anions to cations, so they compare only between sites with like neighbours, and to about 0.03 electron. In our tests an imbalance of under 0.2 electron followed the gradient poorly.", "At Ba, Nb and Ru, a coarser mesh of k-points may change the gradient by up to a quarter, or by 0.04 × 10²¹ V/m² where it is small."]}, "run_times": {"this_property": ["r²SCAN single point with electric field gradients (5 atoms, 3,888 k-points): 13 s on 16 vCPUs (Intel Xeon).", "r²SCAN single point with electric field gradients (5 atoms, 1,728 k-points): 38 s on 4 vCPUs (AMD EPYC).", "r²SCAN single point (5 atoms, 800 k-points): 18 s on 4 vCPUs (Intel Xeon).", "Together these used 7.2 vCPU-minutes."]}}